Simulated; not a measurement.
{"formula": "Ga3AlO6", "space_group": "R-3", "property": "point defect", "of": {"defect": "interstitial Ga"}, "method": {"name": "DD-RSH-CAM supercell at one k-point, with the atoms relaxed from where r²SCAN left them after a search in PBEsol, and corrected for its size, with r²SCAN's changes of energy in a larger supercell of 220 atoms", "program": "VASP 6.6.1, with our DFT code for the band gap and the permittivities, and pydefect 0.10.1 for the correction", "known_error": "This sort of defect wasn't checked systematically, but donors' levels deeper than 0.1 eV were 0.4 eV from measured ones on average, and anion vacancies' 0.2 eV; those tests had no larger supercell and no relaxation in the hybrid."}, "notes": ["Charges from +3 to +1 were calculated, in a supercell of 80 atoms whose images lie 9.9 Å apart. There, at one mean-value k-point, away from Γ, VASP relaxed 19 defect structures with PBEsol, and then, with r²SCAN, the best at each charge that the defect held. A relaxation stops, often at its first step in the second functional, once it is predicted to gain under 4 meV more in the first or 8 meV in the second, and that gain is counted. One that runs out of steps may have up to 50 meV left. The size correction (after Kumagai and Oba) uses a static permittivity of 11.5 to 16.3 by axis.", "Only its likeliest places were calculated, so a lower one may have been missed. Only the nearest neighbours are listed, so longer bonds may be left out.", "In our tests on nine oxides of Zn, Cd or main-group metals, DD-RSH-CAM's gap was always wider than the measured one, by 0.7 eV on average. So this gap may be too wide, and levels may lie nearer one edge or both than is given.", "The remaining notes are on the crystal's structure and ground state.", "The gap in r²SCAN is typically 20 to 30% too narrow, by our tests."], "caution": "Some of these results are doubtful; see the notes after them.", "values": {"host_band_gap_eV": 6.76, "stable_charges": null, "transition_levels": [{"charges": "+3/+1", "above_valence_band_eV": 5.94, "below_conduction_band_eV": 0.82}, {"charges": "+1/0", "above_valence_band_eV": null, "below_conduction_band_eV": null}]}, "structure": {"cell": {"a": 4.929, "c": 26.675}, "sites": [["Ga", "6c", 0, 0, 0.0737], ["Ga", "6c", 0, 0, 0.1784], ["Ga", "6c", 0, 0, 0.3213], ["Al", "6c", 0, 0, 0.4258], ["O", "18f", 0.001, 0.2994, 0.3759], ["O", "18f", 0.0109, 0.6955, 0.1246]], "relaxed_in": "r²SCAN", "starting_structure": "an ordered model of a disordered alloy, made by putting other elements into a structure from the Materials Project or the Crystallography Open Database and relaxing it with the learned potential PET-OMat"}, "ground_state": {"method": "r²SCAN", "program": "our DFT code", "energy_above_hull_meV_per_atom": 21, "magnetic_order": "none"}, "notes_on_the_results": {"notes": ["VASP then relaxed the perfect cell and four of the defect's structures in DD-RSH-CAM, on the same lattice. The perfect cell's atoms moved by up to 0.01 Å, which gained 0.02 eV, and the defect's structures were given the same moves beforehand. The valence-band top is the perfect cell's highest level, moved by r²SCAN's step from its k-point to the true top. The gap of 6.76 eV is DD-RSH-CAM's by our DFT code on r²SCAN's structure, plus the 0.03 eV by which relaxing widened it at the cell's k-point. DD-RSH-CAM's share of exact exchange falls from 100% at short range to 27% at long range, which is the inverse of the crystal's electronic permittivity, and is half way between at 0.3 Å.", "The study in r²SCAN has these doubts. No charge more negative than +1 was calculated. The defect may rearrange again to take more carriers, so which of those are stable isn't known. The hybrid started only from its structures, so a level beside a charge of 0 isn't settled here either.", "With r²SCAN, VASP also relaxed the states that are stable or nearly so in a larger supercell, of 220 atoms whose images lie 13.0 Å apart, and corrected them likewise. That changed their energies by +0.02 eV at +3, −0.06 eV at +2 and −0.26 eV at +1. DD-RSH-CAM wasn't run in that cell, and its energies at those charges are given the same changes. A still larger cell might move a level by up to as much again, either way.", "As the Fermi level rises through the gap, the defect's charge seems to go from +3 to +1, then 0. (+3/+1) lies 5.94 eV above the valence-band top and 0.82 eV below the conduction-band bottom. It takes more than one electron at once (negative U), and there the charge +2 lies 0.60 eV higher by a hydrogen-like estimate. (+1/0) is shallow: no supercell had that charge, and a hydrogen-like model with a calculated band mass of 0.3 free-electron masses binds it by roughly 0.024 eV. No negative state was found to be stable in the gap.", "Counting from the valence-band top, the study from r²SCAN's energies, in HSE06's gap of 5.3 eV, has (+3/+1) at 4.80 eV; (+1/0) shallow, about 0.024 eV from the conduction-band bottom by a hydrogen-like model. That puts (+3/+1) 0.47 eV below HSE06's conduction-band bottom. Not all of that study's levels are settled.", "At a charge of +3, it has 6 O at 1.93 Å. At a charge of +1, it has 6 O at 2.02 to 2.24 Å and 1 Ga at 2.17 Å.", "The defect's own relaxation in DD-RSH-CAM gained 0.04 eV at +3, 0.04 eV at +2 and 0.05 eV at +1.", "No run was made at a charge of 0, so a deeper state there isn't ruled out. No run was made at a negative charge, since the search stops where PBEsol shows no level of the defect's own for more electrons, so such a state isn't ruled out."]}, "run_times": {"this_property": ["Our DFT code, r²SCAN DFPT permittivity and Born charges with their ground state (20 atoms, 50 k-points, further k-points of its own for the field's response): 14 s on 16 vCPUs (AMD EPYC).", "Our DFT code, RPA@r²SCAN dielectric matrix at one q-point with its ground state (20 atoms, 4 k-points, 780 empty bands, 150 eV screening cutoff): 12 s on 16 vCPUs (AMD EPYC).", "Our DFT code, DD-RSH-CAM single point (20 atoms, 32 k-points): 28 s on 16 vCPUs (AMD EPYC).", "Our DFT code, DD-RSH-CAM's screened stand-in single point with band energies (20 atoms, 32 k-points, bands at 2 k-points): 45 s on 16 vCPUs (AMD EPYC).", "Our DFT code, r²SCAN single point (20 atoms, 50 k-points): 4 s on 4 vCPUs (AMD EPYC).", "Our DFT code, HSE06 single point with band energies (20 atoms, 32 k-points, bands at 2 k-points): 32 s on 16 vCPUs (AMD EPYC).", "Our DFT code, r²SCAN single point with band energies (20 atoms, 108 k-points, bands at 4 k-points): 10 s on 4 vCPUs (AMD EPYC).", "Our DFT code, r²SCAN DFPT Γ-point phonons, permittivity and Born charges with their ground state (20 atoms, 50 k-points, further k-points of its own for the field's response): 22 s on 16 vCPUs (AMD EPYC).", "pydefect, finite-size charge corrections, 35 runs: 2 to 6 s each on 4 vCPUs, summing to 88 s.", "Its runs, timed or not, include those on the perfect crystal, and the semilocal search for the defect's structures."]}}